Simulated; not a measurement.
{"formula": "VPt2", "space_group": "Immm", "property": "vacancy", "of": {"defect": "V vacancy", "charge": 0}, "method": {"name": "r²SCAN supercell, relaxed in a fixed cell", "program": "dft", "known_error": "In 25 pure metals the vacancy's energy was 0.3 eV from the measured one on average and up to 1.1 eV off; no alloy or metallic compound was checked, and of magnetic compounds only two oxides, whose O vacancies were 0.3 and 0.9 eV too high."}, "notes": ["It is in an antiferromagnetic supercell of 48 atoms that repeats every 9.4 Å.", "In the compound the chemical potential of V is at most its element's, and wherever it is lower, the vacancy costs less by as much.", "The values leave out spin–orbit coupling."], "caution": "The crystal's structure or ground state is in some doubt; see the notes after the results.", "values": {"formation_energy_with_its_atom_put_in_its_element_eV": 3.33, "the_same_with_no_atom_moved_eV": 3.41, "element_as": "bcc V (space group Im-3m)", "change_of_net_moment_muB": 0.7}, "structure": {"cell": {"a": 2.73, "b": 3.823, "c": 8.363}, "sites": [["V", "2a", 0, 0, 0], ["Pt", "4i", 0, 0, 0.3383]], "relaxed_in": "r²SCAN", "starting_structure": "a measured one from the Crystallography Open Database"}, "ground_state": {"method": "r²SCAN", "program": "dft", "energy_above_hull_meV_per_atom": 0, "magnetic_order": "antiferromagnetic"}, "notes_on_the_results": {"notes": ["Relaxing moves the nearest atoms: 10 Pt by under 0.01 Å on average; 2 V by 0.11 Å inwards on average.", "A learned potential (PET-OMat) gave DFT its first guess, and found no other low minimum by pushing the atoms around this vacancy.", "The remaining notes are on the crystal's structure and ground state.", "Only some starts reach its moments, and DFT often gives such a metal moments that the real one lacks, so this one's may not be real."]}, "run_times": {"this_property": ["The learned potential PET-OMat, relaxations of a supercell with a vacancy (47 atoms, 1 defect position): 21 s on 16 vCPUs (Intel Xeon).", "r²SCAN relaxation in a fixed cell, 2 runs (3×3×3 k-mesh, spin-polarised, 4 steps): 56 s (47 atoms) and 58 s (48 atoms) on 16 vCPUs (AMD EPYC).", "r²SCAN single point, 3 runs (spin-polarised): from 17 s (6 atoms, 12×12×12 k-mesh) to 4.5 min (47 atoms, 6×6×6 k-mesh) on 16 vCPUs (AMD EPYC), summing to 5.3 min.", "r²SCAN single point (6 atoms, 6×6×6 k-mesh, spin-polarised): 9 s on 4 vCPUs (AMD EPYC).", "Together these used 2.0 vCPU-hours.", "Its runs, timed or not, include those on the perfect crystal, but not any shared ones behind its element's energy."]}}